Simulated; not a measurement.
{"formula": "Sc3MgN", "space_group": "C2/m", "property": "orbital make-up of the electronic states", "method": {"name": "r²SCAN, with Löwdin's projections of the states", "program": "our DFT code", "known_error": "In our tests on 61 crystals, our DFT code and VASP agreed within 0.05 eV on a centre and 1 point on a share nine times in ten, but another choice of orbitals often changes a share by 10 to 60% of itself, and typically moves a centre by 0.1 eV, or by 0.3 for an early metal's d and 0.7 for a metal's p."}, "notes": ["Our DFT code projects the states on free atoms' orbitals, made orthogonal by Löwdin's method, and our own script averages over energy, so counts and shares are approximate.", "A shell's centre is the mean energy of the middle 80% of its filled states, over all its element's atoms, and its marks are the means around their 10% and 90% points. Its count includes its share of the bonds, so a formally empty shell has one too.", "What a shell has below the lowest energy that is counted, as in the 2s bands of N, O and F, is left out, so its count can be short.", "Energies are from the Fermi level, and states are counted down to −12 eV. A shell may have gaps between its marks, so its centre is a mean and needn't be a level. Weight in a distant band can pull a mark far out, and the centre too.", "Densities of states are of both spins, and are converged to about 5%, except beside narrow peaks and in dips. Those at the Fermi level are averaged over about 0.1 eV, so beside a steep edge they take in its tail.", "The rest of the states lies in shells that aren't named, such as most elements' outer s, or in no orbital, as between the atoms. Most metals' empty p shells aren't projected on, so their neighbours' counts and shares take in part of that weight.", "The d shell of Sc is wide enough to take in part of the neighbours' states, so its weight in the filled states and at the Fermi level can be too high."], "caution": "The crystal's structure or ground state is in some doubt; see the notes after the results.", "values": {"filled_shells": {"Sc 3d": {"electrons_per_atom": 1.8, "centre_eV": -1.57, "lower_mark_eV": -4.6, "upper_mark_eV": -0.2}, "N 2p": {"electrons_per_atom": 4.2, "centre_eV": -4.32, "lower_mark_eV": -5.3, "upper_mark_eV": -3.5}}, "states_at_the_fermi_level_per_eV_per_atom": 0.75, "mean_states_per_eV_per_atom_in_ranges_from_the_fermi_level": {"−1.5 to 0 eV": 0.66, "−0.3 to 0 eV": 0.71, "0 to 0.3 eV": 0.8, "0 to 1.5 eV": 0.82}, "shares_at_the_fermi_level_percent": {"Sc 3d": 87, "N 2p": 1, "the rest": 12}, "states_at_the_fermi_level_per_eV_per_atom_of_its_element": {"Sc 3d": 1.08, "N 2p": 0.048}}, "structure": {"cell": {"a": 21.232, "b": 3.231, "c": 5.552, "beta": 93.24}, "sites": [["Sc", "4i", 0.061, 0, 0.1856], ["Sc", "4i", 0.1918, 0, 0.5677], ["Sc", "4i", 0.3066, 0, 0.9263], ["Mg", "4i", 0.4353, 0, 0.3065], ["N", "4i", 0.2518, 0, 0.2532]], "relaxed_in": "r²SCAN", "starting_structure": "a calculated one from the Alexandria database"}, "ground_state": {"method": "r²SCAN", "program": "our DFT code", "energy_above_hull_meV_per_atom": 63, "magnetic_order": "antiferromagnetic"}, "notes_on_the_results": {"notes": ["Within 1.5 eV of the Fermi level the density of states, per eV and atom and averaged over about 0.1 eV, is highest (1.06) at the upper end of that range. Within 1.5 eV of the Fermi level it is lowest (0.29) at the lower end of that range.", "The remaining notes are on the crystal's structure and ground state.", "Started from a learned potential's guess instead, DFT relaxes the crystal into another form, with space group C2/m and 19.01 Å³ per atom, which is 3 meV per atom lower.", "The crystal lies 63 meV per atom above another structure of this formula, one from Alexandria in space group Pm-3m.", "Only some starts reach its moments, and DFT often gives such a metal moments that the real one lacks, so this one's may not be real."]}, "run_times": {"this_property": ["Our DFT code, r²SCAN single point with density of states (20 atoms, 196 k-points, 1,008-point k-mesh for the density of states, spin-polarised): 4.4 min on 16 vCPUs (AMD EPYC)."]}}